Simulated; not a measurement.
{"formula": "Ge", "space_group": "P6_3/mmc", "property": "quasiparticle band gap", "method": {"name": "G₀W₀ from HSE06, without phonons or spin–orbit coupling", "program": "dft", "known_error": "In our tests on six crystals whose gaps in r²SCAN are too narrow to start from, G₀W₀ from HSE06 without spin–orbit coupling was 0.1 to 0.5 eV wider than the measured gap."}, "notes": ["The DFT code gives the quasiparticle levels, and our own scripts extrapolate them in plane waves and k-points and interpolate them onto a denser mesh of k-points."], "caution": "Some of these results are doubtful; see the notes after them.", "structure": {"cell": {"a": 4.004, "c": 13.144}, "sites": [["Ge", "4e", 0, 0, 0.0932], ["Ge", "4f", "1/3", "2/3", 0.1559]], "relaxed_in": "r²SCAN", "starting_structure": "a calculated one from the Materials Project"}, "values": {"band_gap_eV": 0.71, "gap_type": "direct", "valence_top_at": "Γ", "conduction_bottom_at": "Γ", "least_direct_gap_eV": 0.71, "numerical_error_eV": 0.06, "quasiparticle_weight_at_valence_top": 0.78, "quasiparticle_weight_at_conduction_bottom": 0.79, "gap_between_the_same_states_in_HSE06_eV": 0.57, "gap_between_the_same_states_with_bare_exchange_eV": 4.7, "band_gap_with_spin_orbit_eV": null}, "ground_state": {"method": "r²SCAN", "program": "dft", "energy_above_hull_meV_per_atom": 8, "band_gap_eV": 0.27, "magnetic_order": "none"}, "notes_on_the_results": {"notes": ["On 96 k-points, with the screening and the empty bands cut off at 100 eV, G₀W₀'s gap is an unconverged 0.73 eV. Extrapolating the mesh, from 50 and 96 points, changes that by −0.02 eV. Extrapolating the basis, by runs with harder PAW files and cutoffs of up to 260 eV on a coarser mesh, and by a remainder that is fitted to higher cutoffs in small cells, changes it by 0.00 eV. The numerical error is about ±0.06 eV, mostly from the basis.", "The gap with spin–orbit coupling isn't given as a value. The coupling leaves r²SCAN with a least direct gap of 0.17 eV, too narrow to rule out an inversion of the bands. Adding its shifts all the same would leave 0.61 eV, which may be far out. If the bands are inverted, the shifts go to the wrong states, and that figure is too wide by about twice r²SCAN's inverted gap.", "The remaining notes are on the crystal's structure and ground state.", "Another structure of this formula, a measured one (COD 9011999) in space group Fd-3m, lies 7 meV per atom below the crystal."]}, "run_times": {"this_property": ["G₀W₀@HSE06 quasiparticle energies with their ground state, 5 runs (8 atoms): from 15 s (4 k-points, 502 bands, 105 eV screening cutoff) to 57 s (96 k-points, 470 bands, 100 eV screening cutoff) on 16 vCPUs (AMD EPYC), summing to 2.5 min.", "G₀W₀@HSE06 quasiparticle energies with their ground state (8 atoms, 4 k-points, 470 bands, 100 eV screening cutoff): 12 s on 4 vCPUs (AMD EPYC).", "r²SCAN single point with band energies, 2 runs (8 atoms, 192 k-points): 6 s (bands at 1 k-point) and 8 s (bands at 22 k-points) on 4 vCPUs (AMD EPYC).", "r²SCAN+SOC single point with band energies (8 atoms, 98 k-points, with a search for the band edges over many further k-points): 8 s on 16 vCPUs (AMD EPYC).", "Together these used 43 vCPU-minutes."]}}